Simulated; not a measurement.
{"formula": "PbBi2Po2S2", "space_group": "R-3m", "property": "phonon spectrum", "method": {"name": "harmonic phonons by finite displacements in r²SCAN+rVV10", "program": "The DFT code for the forces and phonopy 4.13 for the interpolation, with our own scripts for the force constants and sums", "known_error": "In our tests of r²SCAN on insulators without moments, the highest optical frequency at Γ, without any longitudinal shift, was typically 1.3% from the measured one (91 crystals) and the entropy at 298 K 1.2% (62), with nine in ten within about 6 and 4%, but one soft polar mode was 30% too low."}, "notes": ["The force constants are from frozen waves at 4 distinct wavevectors, on a superlattice that is at least 8 Å across.", "The LO–TO splitting is from Born charges and ε∞ found by perturbation theory with r²SCAN.", "The sums over the modes are given whether or not the crystal survives to each temperature, and leave out anharmonicity and thermal expansion.", "An instability between the calculated wavevectors could be missed, as could a weak one to a uniform strain.", "The Debye temperature is that of a Debye spectrum with the same mean frequency, and can lie far from the usual one, which rests on the sound waves.", "The dispersion's lines are in the reciprocal axes of the conventional cell, and run from Γ up to the wave that doubles the primitive cell. A point with * is interpolated, which is least sure for the lowest branches, and can make a real mode imaginary. At ζ = 0 the longitudinal modes have their shift for that direction. On a superlattice under 10 Å across, a low mode with * can be off by half or more, as one was in our test of HfVGe.", "Wavevectors q are in the reciprocal axes of the conventional cell.", "The vibrations are calculated without spin–orbit coupling, which can shift them with such heavy atoms.", "The remaining notes are on the crystal's structure and ground state.", "Nearly all the compounds of Po from which the hull is built are copies of like elements' compounds, so a missing competing phase is likelier than usual.", "The ground state's two gaps alone don't show whether spin–orbit coupling has inverted the bands.", "Without spin–orbit coupling, the gap in r²SCAN+rVV10 of a compound of Pb, Bi or Po can be far wider than the real one, as it is in PbTe and Bi₂Te₃.", "With spin–orbit coupling a gap in r²SCAN+rVV10 is usually too narrow, unless the bands are inverted, so it needn't be nearer the real one than the gap without."], "caution": "Some of these results are doubtful; see the notes after them.", "values": {"has_imaginary_modes": false, "highest_frequency_cm-1": 229, "optical_frequencies_at_gamma_cm-1": [25, 25, 40, 40, 44, 65, 65, 76, 90, 90, 124, 124, 133, 134, 166, 180, 180, 229], "frequencies_at_zone_boundary_cm-1": {"q = (0, 0, 3/2)": [12, 12, 21, 23, 23, 35, 41, 41, 78, 78, 78, 87, 87, 127, 127, 135, 136, 178, 178, 219, 228], "q = (1/2, 0, 1/2)": [37, 38, 42, 43, 45, 51, 56, 60, 72, 75, 80, 88, 93, 116, 121, 123, 129, 145, 172, 172, 206], "q = (0, 1/2, 1)": [40, 41, 41, 41, 46, 50, 55, 62, 72, 77, 83, 84, 95, 120, 121, 123, 130, 145, 172, 172, 204]}, "dispersion_cm-1": {"(ζ, 0, 0)": {"ζ = 0": [0, 0, 0, 25, 25, 40, 42, 44, 65, 76, 90, 90, 101, 124, 133, 134, 166, 180, 180, 198, 229], "ζ = 3/8*": [35, 38, 40, 40, 45, 50, 55, 66, 76, 81, 88, 88, 98, 115, 121, 129, 140, 152, 164, 170, 208], "ζ = 3/4*": [32, 34, 35, 37, 42, 47, 52, 61, 70, 85, 89, 101, 103, 118, 122, 138, 146, 158, 175, 180, 218], "ζ = 9/8*": [23, 23, 28, 31, 35, 38, 41, 48, 72, 81, 88, 97, 99, 128, 130, 131, 155, 171, 178, 203, 224], "ζ = 3/2": [40, 41, 41, 41, 46, 50, 55, 62, 72, 77, 83, 84, 95, 120, 121, 123, 130, 145, 172, 172, 204]}, "(ζ, ζ, 0)": {"ζ = 0": [0, 0, 0, 25, 25, 40, 42, 44, 65, 76, 90, 90, 101, 124, 133, 134, 166, 180, 180, 198, 229], "ζ = 1/6*": [33, 36, 38, 39, 44, 48, 54, 66, 66, 88, 90, 103, 103, 116, 117, 141, 145, 149, 170, 179, 208], "ζ = 1/4*": [33, 36, 40, 48, 51, 55, 55, 65, 73, 91, 92, 98, 101, 110, 111, 137, 139, 150, 155, 170, 185], "ζ = 1/3*": [34, 34, 39, 45, 55, 58, 58, 72, 72, 95, 96, 96, 97, 107, 108, 137, 146, 148, 162, 162, 164], "ζ = 1/2": [40, 41, 41, 41, 46, 50, 55, 62, 72, 77, 83, 84, 95, 120, 121, 123, 130, 145, 172, 172, 204]}, "(0, 0, ζ)": {"ζ = 0": [0, 0, 0, 25, 25, 40, 40, 44, 65, 65, 76, 90, 90, 124, 124, 134, 137, 180, 180, 215, 229], "ζ = 3/8*": [4, 4, 7, 25, 25, 41, 41, 43, 67, 67, 77, 90, 90, 124, 124, 134, 137, 180, 180, 216, 229], "ζ = 3/4*": [8, 8, 13, 24, 24, 40, 41, 41, 71, 71, 77, 89, 89, 125, 125, 134, 137, 179, 179, 217, 229], "ζ = 9/8*": [11, 11, 19, 23, 23, 37, 41, 41, 76, 76, 77, 88, 88, 127, 127, 135, 136, 178, 178, 218, 228], "ζ = 3/2": [12, 12, 21, 23, 23, 35, 41, 41, 78, 78, 78, 87, 87, 127, 127, 135, 136, 178, 178, 219, 228]}}, "density_of_states": {"bin_width_cm-1": 20, "percent_of_modes": [0, 14, 19, 9, 15, 10, 9, 9, 8, 3, 3, 1]}, "mean_frequency_cm-1": 96, "mean_frequency_by_element_cm-1": {"Pb": 58, "Bi": 72, "Po": 75, "S": 159}, "debye_temperature_of_the_mean_frequency_K": 183, "widest_gap_cm-1": 0, "zero_point_energy_meV_per_atom": 17.8, "vibrational_free_energy_meV_per_atom": {"50 K": 16, "100 K": 7, "200 K": -26, "298 K": -71, "600 K": -252, "1000 K": -553}, "vibrational_entropy_J_per_K_mol_atoms": {"50 K": 10.8, "100 K": 23.2, "200 K": 38.8, "298 K": 48.4, "600 K": 65.7, "1000 K": 78.4}, "isochoric_heat_capacity_J_per_K_mol_atoms": {"50 K": 14.4, "100 K": 20.8, "200 K": 23.7, "298 K": 24.4, "600 K": 24.8, "1000 K": 24.9}, "isochoric_specific_heat_at_298_K_J_per_g_K": 0.154, "mean_on_site_force_constant_N_per_m": {"Pb": 47, "Bi": 80, "Po": 81, "S": 49}, "rms_displacement_along_one_axis_at_298_K_Å": {"Pb": 0.119, "Bi": 0.12, "Po": 0.11, "S": 0.113}, "rms_displacement_along_one_axis_at_0_K_Å": {"Pb": 0.039, "Bi": 0.038, "Po": 0.037, "S": 0.06}, "rms_displacement_by_axis_at_298_K_Å": {"Pb": {"c": 0.116, "perpendicular to c": 0.121}, "Bi": {"c": 0.132, "perpendicular to c": 0.114}, "Po": {"c": 0.115, "perpendicular to c": 0.108}, "S": {"c": 0.111, "perpendicular to c": 0.114}}}, "structure": {"cell": {"a": 4.291, "c": 40.824}, "sites": [["Pb", "3a", 0, 0, 0], ["Bi", "6c", 0, 0, 0.4161], ["Po", "6c", 0, 0, 0.1286], ["S", "6c", 0, 0, 0.2927]], "relaxed_in": "r²SCAN+rVV10", "starting_structure": "a calculated one, made by putting other elements into a structure from the Materials Project or the Crystallography Open Database, with its cell estimated from like compounds, by learned potentials and a fit to DFT's volumes"}, "ground_state": {"method": "r²SCAN+rVV10", "program": "dft", "energy_above_hull_meV_per_atom": 0, "magnetic_order": "none"}, "notes_on_the_results": {"notes": ["The optical frequencies at Γ are without the shift of the longitudinal modes, which takes none above the highest.", "The zone's boundary is listed only where a wave doubles the cell. The softest mode there has 41% of its kinetic energy on Bi, 32% on Po and 23% on Pb, and moves the atoms mostly perpendicular to c.", "The spectrum has no gap wider than 6 cm⁻¹.", "The displacements are rough, since they rest on long waves that slide layers, chains or molecules past one another."]}, "run_times": {"this_property": ["r²SCAN+rVV10 single point (7 atoms, 392 k-points): 2.6 min on 4 vCPUs (Intel Xeon).", "r²SCAN+rVV10 single point, 28 runs: from 98 s (7 atoms, 392 k-points) to 4.9 min (14 atoms, 196 k-points) on 16 vCPUs, summing to 85 min.", "r²SCAN DFPT permittivity and Born charges with their ground state (7 atoms, 196 k-points, 3,360-point non-uniform k-mesh for the field's response in a reduced basis): 14 min on 32 vCPUs (AMD EPYC).", "phonopy, phonon spectrum and thermal properties from given force constants (7 atoms): 2 s on 4 vCPUs (Intel Xeon).", "phonopy, phonon density of states from given force constants (7 atoms): 2 s on 4 vCPUs (Intel Xeon).", "phonopy, phonon dispersion from given force constants (7 atoms): 1 s on 4 vCPUs (Intel Xeon).", "Together these used 30 vCPU-hours."]}}